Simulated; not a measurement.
{"formula": "Nd(IO3)3", "space_group": "P2_1/c", "property": "effective masses", "method": {"name": "r²SCAN without spin–orbit coupling or phonons, as the bare bands' conductivity masses, averaged over each edge's carriers at 300 K", "program": "Our DFT code and BoltzTraP2 26.3.1"}, "notes": ["A carrier's mass is the harmonic mean over directions.", "The distance to the next band is the least at one k-point, among the states within 0.1 eV of the edge.", "A density-of-states mass gives the effective density of states at 300 K, and can lie under the conductivity mass where a band isn't parabolic.", "Spin–orbit coupling on its heavy atoms can change the masses markedly.", "Real 4f levels, which are left out, can lie within the gap, and then take the place of a band edge.", "The remaining notes are on the crystal's structure and ground state.", "Nd is calculated as trivalent, with its 4f electrons held in the core, so their moment and levels are left out. Its PAW file is pslibrary's, regenerated with an added f projector that was set by agreement with VASP.", "The gap in r²SCAN is usually too narrow, but the 4f levels that are left out, above all Pr's and Tb's, can really lie inside a wide gap, and make the real one narrower still.", "The ground state's values with spin–orbit coupling are our DFT code's without it, plus the changes that VASP finds in r²SCAN, since our DFT code can't add it with our PAW files that hold 4f electrons in the core."], "caution": "Some of these results are doubtful; see the notes after them.", "values": {"electron_mass_mₑ": 2.8, "electron_masses_by_direction_mₑ": {"at 11° from the normal to the bc plane": 2.3, "along b": 2.7, "at 11° from c": 3.9}, "electron_density_of_states_mass_mₑ": 5.4, "effective_density_of_conduction_states_at_300_K_per_cm3": 3.1e+20, "conduction_bottom_at": "Γ", "distance_to_the_next_conduction_band_eV": 0.0, "hole_mass_mₑ": 5.3, "hole_masses_by_direction_mₑ": {"at 17° from [10−1]": 3.4, "at 20° from [101]": 7.1, "along b": 7.4}, "hole_density_of_states_mass_mₑ": 4.5, "effective_density_of_valence_states_at_300_K_per_cm3": 2.4e+20, "valence_top_at": "Γ", "distance_to_the_next_valence_band_eV": 0.0}, "structure": {"cell": {"a": 8.866, "b": 5.947, "c": 16.839, "beta": 114.56}, "sites": [["Nd", "4e", 0.1396, 0.2313, 0.0996], ["I", "4e", 0.0703, 0.1863, 0.3507], ["I", "4e", 0.3591, 0.6393, 0.5225], ["I", "4e", 0.4168, 0.5916, 0.801], ["O", "4e", 0.0609, 0.0528, 0.703], ["O", "4e", 0.0931, 0.0894, 0.458], ["O", "4e", 0.0952, 0.609, 0.67], ["O", "4e", 0.1349, 0.5975, 0.4911], ["O", "4e", 0.3338, 0.5892, 0.8829], ["O", "4e", 0.3428, 0.1834, 0.2548], ["O", "4e", 0.3595, 0.0859, 0.9471], ["O", "4e", 0.3702, 0.5003, 0.1329], ["O", "4e", 0.4028, 0.0304, 0.1194]], "relaxed_in": "r²SCAN", "starting_structure": "a calculated one from the Materials Project"}, "ground_state": {"method": "r²SCAN", "program": "our DFT code", "energy_above_hull_meV_per_atom": 0, "magnetic_order_without_4f_moments": "none"}, "notes_on_the_results": {"on_the_method": {"known_error": "We have no test on bands as narrow as its holes', whose masses depend strongly on the functional, and whose real carriers often hop as small polarons."}}, "run_times": {"this_property": ["Our DFT code, r²SCAN single point with band energies, 6 runs (52 atoms, 12 k-points): from 21 s (bands at 25 k-points) to 3.2 min (bands at 320 k-points) on 16 vCPUs (AMD EPYC), summing to 13 min.", "BoltzTraP2, band interpolation and Boltzmann transport (52 atoms, 18 bands, 607 irreducible k-points): 15 s on 4 vCPUs (Intel Xeon).", "Together these used 3.4 vCPU-hours."]}}